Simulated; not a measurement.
{"material": "amorphous SiO₂/largely crystalline HfO₂ with an oxide layer of 50% Lu and 50% Nb", "family": "dipole layers between amorphous silica and largely crystalline hafnia", "design": {"dopant": "Nb", "codopant": "Lu", "share": 50}, "added_cations_1e14_per_cm2": {"Lu": 3.63, "Nb": 3.63}, "method": "Learned potentials made this structure. NEP89 quenched the two films, and PET-MAD relaxed them, and then, with every mass set to 25 u, melted the middle of the stack at 5000 K, held it at 3200 K for 4.5 ps, cooled it to 1400 K in 9 ps and then to 100 K, and relaxed it. r²SCAN at 500 eV (PAW, Γ point, dipole correction) then relaxed it for up to 12 steps, towards 0.12 eV/Å. Atoms tagged 0 stayed where the potentials put them, and those tagged 2 moved as one body. The undoped stacks' and crystalline oxides' values were calculated beforehand in the DFT code, with the same PAW files. A threshold shift is the vacuum step of a blank, which is the same stack with a layer of HfO₂, less this stack's.", "check_against_measurements": "This method missed its check: for six elements, differences between mean shifts were 0.32 V off, where 0.25 was allowed and predicting no change gives 0.44. That supports a large change's direction, and not its size. The other quantities are unchecked. No measured shift was compared for Lu. No measured shift was compared for Nb.", "limits": "There is no silicon channel, gate metal or fixed charge, and the layer was put at the interface by hand. The potentials have no explicit long-range electrostatics. PET-MAD's energies favour large dipoles more than r²SCAN's do, so it probably exaggerates differences between layers. The slab's free faces can set its gap. The melt's height is fixed by an assumed volume for each oxide, which the added thickness mostly repeats.", "note": "This is one small glass. Its step scatters from glass to glass by 0.6 to 1.2 V, depending on the layer, so only the mean of many is a prediction. A state's shares are as the DFT code divides it among the atoms, and another division would give other shares.", "zero_of_the_shifts": "The blank only adds HfO₂ to HfO₂, which should shift nothing, yet its vacuum step lies 0.26 ± 0.05 V from that of the stack with no layer, for an unknown cause. So the zero of these shifts is unsure by about that much, and those from the blank were mostly more negative than the measured ones.", "threshold_shift_of_all_cells_V": {"mean": 0.104, "standard_error": 0.074, "cells": 128, "mean_from_the_stack_with_no_layer": 0.369}, "r2SCAN": {"vacuum_step_hafnia_less_silica_eV": -1.873, "slab_gap_eV": 3.216, "highest_filled_state_shares": {"Si": 0.02, "O": 0.92, "Hf": 0.0, "Lu": 0.06, "Nb": 0.0}, "lowest_empty_state_shares": {"Si": 0.01, "O": 0.34, "Hf": 0.02, "Lu": 0.03, "Nb": 0.61}, "threshold_shift_V": -0.431, "largest_force_left_eV_per_angstrom": 0.103, "dopants": {"Lu": {"effective_coordination_number": 5.46, "oxygen_bond_angstrom": 2.232, "share_of_its_oxygens_on_Si": 0.55, "share_of_its_oxygens_on_Hf": 0.5}, "Nb": {"effective_coordination_number": 4.95, "oxygen_bond_angstrom": 1.929, "share_of_its_oxygens_on_Si": 0.33, "share_of_its_oxygens_on_Hf": 0.39}}, "Si_O_Si_bridges": 40, "oxygens_on_one_Si": 16, "O_O_bonds": 0}, "structure_from_the_learned_potentials": {"cell_angstrom": [10.5, 10.5, 29.0], "elements": "Si O Si Si Si O O Si O O Si O O O O O Si O Si O O O O Si O Si Si O O O O Si O O O Si Si Si O O O Si Si Si Si O Si O O O O O O Si O O Si O O O O O O O O O Si O O Si O O Hf Hf O O O O Hf O Hf O O O O O O O Hf O O O O Hf Hf O O O Hf Hf O O Hf Hf O O O Hf O O O O O O O Hf Hf O Hf O O O O O O O O Hf O Hf O Hf Hf O O Hf O Hf O Hf O Hf Hf O O Lu O O O O Lu O O Nb O O Nb O O O Lu Nb O Lu O O O Nb", "tags": "000101000001100001110101011000110100001110110110101011000011010011101011212221211122111211212222122122212211221122212211112211121211211221221111111111111111111111111111", "positions_angstrom": [[4.517, 4.554, 6.007], [3.075, 4.313, 6.7], [4.161, 9.939, 6.024], [7.57, 8.71, 12.316], [8.043, 7.101, 6.09], [4.158, 0.353, 10.096], [4.951, 3.144, 5.35], [3.866, 0.668, 8.505], [1.1, 3.578, 8.367], [8.564, 9.489, 8.456], [5.426, 1.963, 6.367], [6.776, 9.855, 13.093], [9.061, 2.323, 12.618], [9.339, 2.092, 8.095], [1.422, 2.11, 6.26], [8.844, 5.83, 5.493], [1.598, 0.598, 6.84], [8.18, 9.422, 11.025], [1.426, 3.66, 13.65], [0.076, 10.291, 10.436], [9.036, 8.365, 6.152], [2.772, 7.126, 13.661], [6.899, 2.22, 6.933], [8.283, 3.433, 16.939], [2.257, 0.732, 8.319], [5.549, 7.029, 10.695], [9.325, 9.33, 9.9], [7.51, 6.721, 7.587], [4.508, 1.939, 7.721], [8.569, 0.456, 6.198], [8.417, 7.946, 13.462], [1.426, 7.992, 13.931], [5.689, 4.797, 7.114], [10.225, 8.413, 16.919], [2.621, 10.382, 5.805], [6.006, 6.187, 7.886], [9.541, 4.578, 6.209], [8.461, 1.982, 6.714], [5.04, 8.41, 10.03], [5.847, 6.014, 9.49], [8.463, 4.897, 12.241], [9.264, 9.726, 6.988], [4.221, 7.516, 13.067], [0.91, 8.932, 10.923], [1.624, 3.633, 6.814], [4.267, 3.073, 15.372], [6.146, 0.262, 14.273], [5.227, 0.574, 5.552], [6.817, 7.36, 11.7], [0.638, 4.596, 5.949], [5.289, 10.015, 15.392], [5.017, 7.252, 7.165], [5.375, 1.413, 13.399], [3.929, 9.357, 10.746], [9.304, 4.631, 7.842], [4.519, 5.859, 5.016], [5.155, 7.275, 5.539], [0.322, 10.137, 7.033], [0.936, 8.66, 12.52], [1.007, 2.195, 14.258], [6.736, 7.377, 5.155], [10.289, 7.983, 10.132], [4.384, 8.617, 5.118], [4.37, 9.854, 7.664], [9.859, 9.85, 14.872], [9.724, 3.548, 10.29], [9.477, 3.707, 11.909], [8.979, 3.137, 5.692], [9.388, 3.316, 15.761], [10.008, 3.449, 8.727], [0.438, 4.203, 12.532], [8.781, 4.508, 18.03], [3.69, 2.911, 22.464], [3.502, 0.845, 17.84], [8.933, 1.5, 21.978], [3.692, 1.539, 23.938], [1.942, 4.029, 22.162], [1.933, 9.673, 18.132], [0.191, 2.915, 22.459], [6.588, 0.373, 19.55], [6.88, 0.249, 17.222], [5.508, 4.049, 18.86], [5.438, 1.501, 21.978], [3.688, 6.799, 23.909], [10.33, 2.912, 20.204], [0.56, 8.328, 20.295], [7.22, 8.445, 20.374], [1.945, 9.286, 22.15], [5.345, 5.828, 19.933], [3.689, 2.859, 20.413], [7.19, 4.36, 23.982], [8.106, 2.013, 17.772], [3.687, 4.357, 23.984], [0.193, 8.169, 22.43], [5.438, 5.507, 23.548], [8.938, 4.026, 22.167], [0.671, 5.309, 20.04], [3.696, 9.595, 23.968], [8.943, 0.245, 23.556], [1.93, 6.832, 19.587], [5.438, 4.027, 22.172], [0.192, 4.359, 23.977], [7.193, 8.166, 22.434], [5.494, 2.091, 19.841], [0.189, 6.799, 23.902], [5.436, 6.754, 21.956], [0.862, 3.94, 17.722], [1.903, 3.629, 19.455], [5.447, 9.284, 22.153], [1.942, 6.759, 21.952], [4.123, 9.042, 12.353], [9.197, 6.911, 18.931], [7.187, 1.541, 23.939], [0.194, 9.597, 23.968], [0.192, 1.54, 23.929], [8.891, 1.535, 19.688], [3.694, 8.167, 22.432], [7.187, 6.799, 23.91], [9.062, 5.191, 19.878], [7.377, 8.744, 16.334], [4.76, 5.707, 16.605], [3.199, 3.059, 17.61], [8.934, 6.756, 21.953], [7.197, 9.596, 23.973], [8.537, 10.124, 18.286], [3.571, 8.167, 20.327], [3.924, 0.25, 19.852], [1.942, 5.507, 23.541], [1.691, 6.682, 17.695], [7.187, 2.913, 22.465], [0.047, 1.095, 16.601], [9.076, 8.73, 19.581], [8.94, 5.507, 23.543], [6.806, 3.798, 16.34], [7.34, 2.721, 20.395], [5.445, 0.245, 23.557], [1.946, 1.503, 21.977], [1.398, 2.651, 16.315], [8.942, 9.284, 22.151], [1.946, 0.245, 23.554], [0.301, 7.121, 14.677], [1.731, 10.316, 20.096], [5.352, 9.146, 19.7], [2.474, 0.843, 16.183], [5.834, 4.432, 13.403], [0.26, 5.733, 16.523], [10.241, 0.103, 20.127], [5.054, 9.654, 17.759], [5.509, 7.314, 18.661], [5.373, 1.715, 17.73], [9.393, 1.505, 14.468], [1.844, 1.538, 19.004], [2.918, 3.567, 12.956], [8.981, 8.167, 15.434], [1.915, 9.129, 15.014], [2.419, 8.889, 10.364], [4.997, 3.985, 17.009], [4.462, 6.504, 11.777], [1.497, 4.429, 15.121], [8.535, 6.327, 15.525], [7.406, 5.904, 13.609], [4.637, 3.131, 13.611], [3.299, 5.327, 19.726], [5.331, 7.922, 16.355], [5.38, 7.345, 14.184], [7.338, 0.94, 15.229], [7.185, 5.424, 20.398], [0.894, 9.92, 16.405]]}, "structure_after_r2SCAN": {"cell_angstrom": [10.5, 10.5, 29.0], "elements": "Si O Si Si Si O O Si O O Si O O O O O Si O Si O O O O Si O Si Si O O O O Si O O O Si Si Si O O O Si Si Si Si O Si O O O O O O Si O O Si O O O O O O O O O Si O O Si O O Hf Hf O O O O Hf O Hf O O O O O O O Hf O O O O Hf Hf O O O Hf Hf O O Hf Hf O O O Hf O O O O O O O Hf Hf O Hf O O O O O O O O Hf O Hf O Hf Hf O O Hf O Hf O Hf O Hf Hf O O Lu O O O O Lu O O Nb O O Nb O O O Lu Nb O Lu O O O Nb", "tags": "000101000001100001110101011000110100001110110110101011000011010011101011212221211122111211212222122122212211221122212211112211121211211221221111111111111111111111111111", "positions_angstrom": [[4.517, 4.554, 6.007], [3.075, 4.313, 6.7], [4.161, 9.939, 6.024], [7.395, 8.787, 12.225], [8.043, 7.101, 6.09], [4.141, 0.385, 10.096], [4.951, 3.144, 5.35], [3.866, 0.668, 8.505], [1.1, 3.578, 8.367], [8.564, 9.489, 8.456], [5.426, 1.963, 6.367], [6.547, 9.986, 12.84], [8.854, 2.538, 12.491], [9.339, 2.092, 8.095], [1.422, 2.11, 6.26], [8.844, 5.83, 5.493], [1.598, 0.598, 6.84], [8.114, 9.427, 10.967], [1.259, 3.885, 13.414], [0.016, 10.321, 10.41], [9.036, 8.365, 6.152], [2.635, 7.161, 13.627], [6.899, 2.22, 6.933], [8.039, 3.691, 16.623], [2.257, 0.732, 8.319], [5.427, 7.049, 10.643], [9.288, 9.336, 9.891], [7.51, 6.721, 7.587], [4.508, 1.939, 7.721], [8.569, 0.456, 6.198], [8.202, 8.1, 13.437], [1.32, 8.087, 13.872], [5.689, 4.797, 7.114], [9.966, 8.796, 16.909], [2.621, 10.382, 5.805], [6.006, 6.187, 7.886], [9.541, 4.578, 6.209], [8.461, 1.982, 6.714], [4.953, 8.434, 9.971], [5.79, 6.014, 9.48], [8.233, 5.099, 12.094], [9.264, 9.726, 6.988], [4.064, 7.544, 12.976], [0.87, 8.968, 10.858], [1.624, 3.633, 6.814], [3.987, 3.279, 15.066], [5.936, 0.428, 13.998], [5.227, 0.574, 5.552], [6.659, 7.419, 11.663], [0.638, 4.596, 5.949], [5.109, 10.178, 15.135], [5.017, 7.252, 7.165], [5.129, 1.557, 13.139], [3.854, 9.383, 10.69], [9.304, 4.631, 7.842], [4.519, 5.859, 5.016], [5.155, 7.275, 5.539], [0.322, 10.137, 7.033], [0.881, 8.727, 12.449], [0.865, 2.404, 13.999], [6.736, 7.377, 5.155], [10.256, 8.001, 10.097], [4.384, 8.617, 5.118], [4.37, 9.854, 7.664], [9.769, 10.011, 14.71], [9.636, 3.636, 10.247], [9.277, 3.926, 11.807], [8.979, 3.137, 5.692], [9.118, 3.596, 15.425], [10.008, 3.449, 8.727], [0.202, 4.506, 12.418], [8.61, 4.698, 17.741], [3.514, 3.118, 22.131], [3.348, 1.018, 17.584], [8.757, 1.708, 21.645], [3.516, 1.746, 23.605], [1.767, 4.236, 21.828], [1.805, 9.866, 17.879], [0.015, 3.122, 22.126], [6.39, 0.626, 19.231], [6.675, 0.495, 16.931], [5.346, 4.274, 18.536], [5.262, 1.708, 21.645], [3.512, 7.006, 23.576], [10.155, 3.114, 19.9], [0.372, 8.522, 19.969], [7.105, 8.712, 20.022], [1.769, 9.493, 21.817], [5.164, 6.03, 19.609], [3.522, 3.087, 20.096], [7.014, 4.567, 23.649], [7.858, 2.273, 17.433], [3.511, 4.564, 23.651], [0.017, 8.376, 22.097], [5.262, 5.714, 23.215], [8.763, 4.233, 21.834], [0.48, 5.518, 19.742], [3.52, 9.802, 23.635], [8.767, 0.452, 23.223], [1.741, 7.037, 19.269], [5.262, 4.234, 21.839], [0.016, 4.566, 23.644], [7.017, 8.373, 22.101], [5.326, 2.342, 19.517], [0.014, 7.006, 23.569], [5.26, 6.961, 21.623], [0.687, 4.067, 17.447], [1.713, 3.829, 19.186], [5.272, 9.491, 21.82], [1.766, 6.966, 21.619], [3.978, 9.069, 12.296], [8.984, 7.06, 18.632], [7.012, 1.748, 23.606], [0.018, 9.804, 23.635], [0.016, 1.747, 23.596], [8.698, 1.724, 19.351], [3.518, 8.374, 22.098], [7.012, 7.006, 23.577], [8.864, 5.368, 19.608], [7.192, 8.951, 16.165], [4.446, 5.921, 16.385], [3.048, 3.26, 17.357], [8.758, 6.963, 21.62], [7.021, 9.803, 23.64], [8.339, 10.467, 17.998], [3.398, 8.382, 20.007], [3.76, 0.471, 19.59], [1.766, 5.714, 23.208], [1.425, 6.866, 17.399], [7.012, 3.12, 22.132], [-0.068, 1.372, 16.343], [8.966, 8.93, 19.124], [8.764, 5.714, 23.21], [6.584, 4.123, 15.999], [7.179, 2.959, 20.067], [5.269, 0.452, 23.224], [1.77, 1.71, 21.643], [1.362, 2.857, 16.038], [8.767, 9.491, 21.818], [1.77, 0.452, 23.221], [0.124, 7.317, 14.621], [1.563, 10.538, 19.808], [5.205, 9.378, 19.429], [2.334, 1.01, 15.914], [5.659, 4.55, 13.162], [-0.007, 5.801, 16.308], [10.074, 0.312, 19.794], [4.851, 9.89, 17.502], [5.357, 7.54, 18.37], [5.183, 1.953, 17.401], [9.241, 1.701, 14.301], [1.682, 1.744, 18.712], [2.711, 3.794, 12.648], [8.824, 8.359, 15.358], [1.83, 9.249, 14.902], [2.358, 8.93, 10.26], [4.761, 4.203, 16.699], [4.287, 6.547, 11.68], [1.359, 4.631, 14.887], [8.378, 6.53, 15.489], [7.225, 5.996, 13.598], [4.416, 3.296, 13.301], [3.113, 5.543, 19.402], [5.132, 8.13, 16.16], [5.256, 7.39, 14.061], [7.146, 1.114, 14.925], [6.99, 5.642, 20.127], [0.747, 10.163, 16.17]]}, "run_times": ["melt and quench of 2 cells with the learned potential PET-MAD, 64 runs (168 atoms): 2,389 to 7,216 s each on 4 vCPUs (AMD EPYC, Intel Xeon).", "r²SCAN relaxation, 128 runs (168 atoms): 129 to 948 s each on 16 vCPUs (AMD EPYC, Intel Xeon).", "HSE06 single point, 4 runs (168 atoms): 418 to 875 s each on 16 vCPUs (AMD EPYC, Intel Xeon)."]}